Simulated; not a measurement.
{"series": "Permittivity and gap: Ruddlesden–Popper Sr₂HfO₄, as a (001) film under biaxial strain", "what_changes": "the strain", "about": "These values are gathered from the members' own records, and the series may have further members that aren't given here. A pair of members is compared in the methods that have both. The methods disagree on it if two put it in opposite orders, each by more than any stated margin, and it's otherwise too close to tell if one is within that margin. Signs are counted likewise. A percentage is null where the mean size is within the margin. Agreement between methods doesn't show that they're right.", "quantities": [{"quantity": "1000 over the static permittivity normal to the film", "methods_and_checks": ["DFT in VASP at 0 K, in small ordered cells, from structures that the learned potential PET-MAD proposed. Each functional has its own relaxations. A ferroelectric cell's permittivity is that of one frozen domain. So a dopant or strain that makes it more polar can lower it here, and yet raise it at room temperature, by bringing the Curie point nearer. No such permittivity has a check against measurements. Of the checks against measurements that bear on such cells, r²SCAN+rVV10 passed 2 and missed 1, as the members' records say."], "members": [{"member": "−2%", "r²SCAN+rVV10": 72.5, "PBEsol": 69.1, "LDA": 72.3}, {"member": "0%", "r²SCAN+rVV10": 71.2, "PBEsol": 68.0, "LDA": 70.8}, {"member": "+2%", "r²SCAN+rVV10": 78.1, "PBEsol": 74.5, "LDA": 77.8}], "agreement": {"margin": 0.7, "all methods": {"on_each_member's_sign": {"agree": 3, "disagree": 0}, "on_each_pair's_order": {"agree": 3, "disagree": 0}}, "PBEsol against r²SCAN+rVV10": {"on_each_member's_sign": {"agree": 3, "disagree": 0}, "on_each_pair's_order": {"agree": 3, "disagree": 0}, "mean_difference": -3.4, "mean_absolute_difference_as_percent_of_the_mean_size": 4.6, "mean_absolute_difference_in_changes_between_members_as_percent_of_their_mean_size": 5.8}, "LDA against r²SCAN+rVV10": {"on_each_member's_sign": {"agree": 3, "disagree": 0}, "on_each_pair's_order": {"agree": 3, "disagree": 0}, "mean_difference": -0.3, "mean_absolute_difference_as_percent_of_the_mean_size": 0.4, "mean_absolute_difference_in_changes_between_members_as_percent_of_their_mean_size": 2.9}}}, {"quantity": "1000 over the mean static permittivity", "methods_and_checks": ["DFT in VASP at 0 K, in small ordered cells, from structures that the learned potential PET-MAD proposed. Each functional has its own relaxations. A ferroelectric cell's permittivity is that of one frozen domain. So a dopant or strain that makes it more polar can lower it here, and yet raise it at room temperature, by bringing the Curie point nearer. No such permittivity has a check against measurements. Of the checks against measurements that bear on such cells, r²SCAN+rVV10 passed 2 and missed 1, as the members' records say."], "members": [{"member": "−2%", "r²SCAN+rVV10": 42.2, "PBEsol": 42.8, "LDA": 45.5}, {"member": "0%", "r²SCAN+rVV10": 51.2, "PBEsol": 48.4, "LDA": 51.2}, {"member": "+2%", "r²SCAN+rVV10": 48.3, "PBEsol": 44.5, "LDA": 48.1}], "agreement": {"margin": 0.5, "all methods": {"on_each_member's_sign": {"agree": 3, "disagree": 0}, "on_each_pair's_order": {"agree": 3, "disagree": 0}}, "PBEsol against r²SCAN+rVV10": {"on_each_member's_sign": {"agree": 3, "disagree": 0}, "on_each_pair's_order": {"agree": 3, "disagree": 0}, "mean_difference": -2.0, "mean_absolute_difference_as_percent_of_the_mean_size": 5.1, "mean_absolute_difference_in_changes_between_members_as_percent_of_their_mean_size": 48.9}, "LDA against r²SCAN+rVV10": {"on_each_member's_sign": {"agree": 3, "disagree": 0}, "on_each_pair's_order": {"agree": 3, "disagree": 0}, "mean_difference": 1.03, "mean_absolute_difference_as_percent_of_the_mean_size": 2.5, "mean_absolute_difference_in_changes_between_members_as_percent_of_their_mean_size": 38.9}}}, {"quantity": "the permittivity between fields of ±1 MV/cm normal to the film", "methods_and_checks": ["DFT in VASP at 0 K, in small ordered cells, from structures that the learned potential PET-MAD proposed. Each functional has its own relaxations. For such cells it has no check against measurements."], "members": [{"member": "−2%", "r²SCAN+rVV10": 13.8, "PBEsol": 14.5, "LDA": 13.8}, {"member": "0%", "r²SCAN+rVV10": 14.2, "PBEsol": 14.7, "LDA": 14.1}, {"member": "+2%", "r²SCAN+rVV10": 12.9, "PBEsol": 13.4, "LDA": 12.8}], "agreement": {"margin": 0.4, "all methods": {"on_each_member's_sign": {"agree": 3, "disagree": 0}, "on_each_pair's_order": {"agree": 2, "disagree": 0, "too_close_to_tell": 1}}, "PBEsol against r²SCAN+rVV10": {"on_each_member's_sign": {"agree": 3, "disagree": 0}, "on_each_pair's_order": {"agree": 2, "disagree": 0, "too_close_to_tell": 1}, "mean_difference": 0.567, "mean_absolute_difference_as_percent_of_the_mean_size": 4.2, "mean_absolute_difference_in_changes_between_members_as_percent_of_their_mean_size": 15.4}, "LDA against r²SCAN+rVV10": {"on_each_member's_sign": {"agree": 3, "disagree": 0}, "on_each_pair's_order": {"agree": 2, "disagree": 0, "too_close_to_tell": 1}, "mean_difference": -0.0667, "mean_absolute_difference_as_percent_of_the_mean_size": 0.5, "mean_absolute_difference_in_changes_between_members_as_percent_of_their_mean_size": 7.7}}}, {"quantity": "the gap, in eV", "methods_and_checks": ["DFT in VASP at 0 K, in small ordered cells, from structures that the learned potential PET-MAD proposed. Each functional has its own relaxations, but for the hybrids and any G₀W₀, which are on the r²SCAN+rVV10 structures. Of the checks against measurements that bear on such cells, HSE06 passed 1 and missed none, as the members' records say."], "members": [{"member": "−2%", "r²SCAN+rVV10": 4.83, "PBEsol": 4.2, "LDA": 4.19, "HSE06": 5.79, "dielectric-dependent hybrid": 6.44}, {"member": "0%", "r²SCAN+rVV10": 4.36, "PBEsol": 3.72, "LDA": 3.65, "HSE06": 5.43, "dielectric-dependent hybrid": 6.12}, {"member": "+2%", "r²SCAN+rVV10": 4.16, "PBEsol": 3.53, "LDA": 3.46, "HSE06": 5.23, "dielectric-dependent hybrid": 5.94}], "agreement": {"margin": 0.02, "all methods": {"on_each_member's_sign": {"agree": 3, "disagree": 0}, "on_each_pair's_order": {"agree": 3, "disagree": 0}}, "PBEsol against r²SCAN+rVV10": {"on_each_member's_sign": {"agree": 3, "disagree": 0}, "on_each_pair's_order": {"agree": 3, "disagree": 0}, "mean_difference": -0.633, "mean_absolute_difference_as_percent_of_the_mean_size": 14.2, "mean_absolute_difference_in_changes_between_members_as_percent_of_their_mean_size": 1.5}, "LDA against r²SCAN+rVV10": {"on_each_member's_sign": {"agree": 3, "disagree": 0}, "on_each_pair's_order": {"agree": 3, "disagree": 0}, "mean_difference": -0.683, "mean_absolute_difference_as_percent_of_the_mean_size": 15.4, "mean_absolute_difference_in_changes_between_members_as_percent_of_their_mean_size": 10.4}, "HSE06 against r²SCAN+rVV10": {"on_each_member's_sign": {"agree": 3, "disagree": 0}, "on_each_pair's_order": {"agree": 3, "disagree": 0}, "mean_difference": 1.03, "mean_absolute_difference_as_percent_of_the_mean_size": 23.2, "mean_absolute_difference_in_changes_between_members_as_percent_of_their_mean_size": 16.4}, "dielectric-dependent hybrid against r²SCAN+rVV10": {"on_each_member's_sign": {"agree": 3, "disagree": 0}, "on_each_pair's_order": {"agree": 3, "disagree": 0}, "mean_difference": 1.72, "mean_absolute_difference_as_percent_of_the_mean_size": 38.6, "mean_absolute_difference_in_changes_between_members_as_percent_of_their_mean_size": 25.4}}}]}